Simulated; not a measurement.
{"formula": "Gd3(SeO3)4F", "space_group": "P6_3mc", "property": "refractive index and optical absorption", "method": {"name": "r²SCAN by independent particles, moved to HSE06's gap, without excitons, local fields, phonons or spin–orbit coupling", "program": "dft", "known_error": "We have no test on magnets, and in our tests on 54 other crystals with direct gaps over 1.2 eV, it missed the refractive index measured below the gap by 3% on average."}, "notes": ["In a magnet one shift for all transitions is crude, and those within an ion's own shell, which colour many such crystals, are missing. r²SCAN misplaces the f levels of Gd, so the transitions from or to them are unreliable.", "The remaining notes are on the crystal's structure and ground state.", "The gap in r²SCAN is typically 20 to 30% too narrow, by our tests.", "r²SCAN can choose the wrong magnetic order, or give one to a crystal that really has none."], "caution": "The crystal's structure or ground state is in some doubt; see the notes after the results.", "structure": {"cell": {"a": 10.463, "c": 6.916}, "sites": [["Gd", "6c", 0.4624, 0.5376, 0], ["Se", "2b", "1/3", "2/3", 0.4334], ["Se", "6c", 0.1556, 0.8444, 0.769], ["O", "6c", 0.1831, 0.8169, 0.004], ["O", "6c", 0.4177, 0.5823, 0.3224], ["O", "12d", 0.0821, 0.4156, 0.697], ["F", "2b", "1/3", "2/3", 0.9517]], "relaxed_in": "r²SCAN", "starting_structure": "a calculated one from the Materials Project"}, "values": {"refractive_index_at_long_wavelengths": 1.78, "electronic_permittivity": 3.18, "refractive_index_at_589_nm": 1.81, "birefringence_at_long_wavelengths": 0.002, "birefringence_at_589_nm": 0.004, "abbe_number": 43, "onset_of_direct_absorption_at_1_per_μm_eV": 5.78, "onset_above_band_gap_eV": 0.23, "onset_of_direct_absorption_at_10_per_μm_eV": 6.0, "direct_absorption_at_589_nm_per_μm": 0, "efficiency_of_an_ideal_solar_cell_0.5_μm_thick_by_direct_absorption_percent": 0.0}, "ground_state": {"method": "r²SCAN", "program": "dft", "energy_above_hull_meV_per_atom": 0, "magnetic_order": "ferromagnetic", "kind_of_order_is_decided_in_this_method": false}, "notes_on_the_results": {"notes": ["Every transition is moved up by 1.16 eV, which makes the least direct gap 5.59 eV, as in HSE06. The band gap in HSE06 is 5.55 eV, and without phonons nothing is absorbed between the two.", "The transition across r²SCAN's least direct gap, at Γ, is forbidden or nearly so: its Kane energy 2|p|²/m is under 0.01 eV. The first transition at that point whose mean Kane energy is 1 eV or more lies 0.48 eV higher.", "The polarisations' onsets lie close together: their spread, from where one reaches 1 per μm to where all do, is 0.05 eV.", "Up to 13 eV, the mean ε₂, smoothed by 0.1 eV, has peaks of 3.7 at 7.9 eV, 3.9 at 11.0 eV and 3.5 at 12.1 eV.", "The onsets share the error of HSE06's gap. In our tests on crystals other than halides to which it gave 4 to 6 eV, HSE06 missed 14 measured band gaps by 0.4 eV on average, nearly always too narrow, and 28 edges of absorption by as much, either way.", "The remaining notes are on the crystal's structure and ground state.", "The magnetic order is undecided, since the lowest states are too close to rank with confidence."]}, "run_times": {"this_property": ["HSE06 single point with band energies (40 atoms, 12 k-points, bands at 5 k-points, spin-polarised): 2.4 min on 32 vCPUs (Intel Xeon).", "r²SCAN single point with independent-particle optics (40 atoms, 96 k-points, 423 bands, k·p interpolation between the k-points, spin-polarised): 3.3 min on 16 vCPUs (AMD EPYC).", "r²SCAN single point with independent-particle optics (40 atoms, 96 k-points, 1 k-point for the optics, 146 empty bands, spin-polarised): 3.1 min on 16 vCPUs (AMD EPYC).", "Together these used 3.0 vCPU-hours."]}}